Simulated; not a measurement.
{"step": "CH3N(C)CH2CH(CH3)O* → CH3N(C)CH2C(CH3)O* + H*", "face": "Ni(111)", "about": "Part of a network of reactions for the thermal atomic layer deposition of Ni on itself. The slab was cut from the crystal at rev-vdW-DF2's lattice (a = 3.497 Å), and is 6.1 Å thick, with its lowest 50% of atoms held. It's a magnet in rev-vdW-DF2, with up to 0.7 μB on an atom, and the learned potentials that proposed its structures take no spin. In rev-vdW-DF2's tests of this slab with Cl, CO and an adatom, a finer k-mesh than the energies' moved an energy of adsorption by up to 0.01 eV (0.8%), a wider cell (where the site was the same) by 0.007 eV (0.4%), and more held layers by 0.01 eV (0.6%), where the percentages are of those energies' mean size. r²SCAN+rVV10 makes the clean slab a stronger magnet than rev-vdW-DF2 does (0.81 μB an atom against 0.65), and can stand apart on it: counted from CH₄ and H₂, it puts a C atom 0.48 eV higher, against at most 0.13 on the pure metals without spin.", "method": "Plane-wave PAW DFT in our DFT code. rev-vdW-DF2 made the structures and vibrations, from starts that learned potentials proposed, and r²SCAN+rVV10, optB88-vdW and RPBE are single points on those structures. optB88-vdW is close kin to rev-vdW-DF2, so their agreement shows little, and RPBE has no dispersion, so it binds large fragments too weakly. A star marks what is adsorbed. Each fragment is alone in its cell on a clean face, where a film that grows is crowded and rough. Energies are electronic, with no zero-point energy unless they say so. The slab is Ni64, with its lowest 32 atoms held, in a cell of 0.85 nm² by 22.5 Å, with a dipole correction. Its k-mesh is 2×2 shifted for structures and 3×3 shifted for energies, which are extrapolated from a Gaussian smearing of 0.2 eV. Each energy had a search for lower electronic states. rev-vdW-DF2's also tested for a magnet, and the other methods have spin only where it found one. Wavenumbers are with the slab held still, so by the reduced mass the stretch of a bond to one of its atoms is too low, by up to about half where that atom is much the lighter. Reactants and products are each at their lowest found, and apart, from runs that aren't among those timed here. Atoms count as bonded within 1.22 times the sum of their covalent radii plus 0.1 Å, and hollows of different stacking aren't told apart.", "search": "The learned potential PET-MAD began 18 scans and 40 guesses with the bonds half made, and refined the lowest, which it also tried at 24 other places. Another learned potential climbed from 32 copies of the lowest tops. DFT tried 3 of the lowest paths, and a lower one may exist. Moves between sites and conformers are taken to be faster than the step. One calculator jumped between all these structures, which is the likely cause of any warning on its trajectory's energy.", "known_errors": ["Against 15 barriers of small molecules on Ru, Rh, Ir and NiAl, derived from measurements (three are those of functionals that match molecular beams, one of them RPBE), the mean absolute error was 0.41 eV (46% of the mean size) in rev-vdW-DF2, 0.50 (55%) in r²SCAN+rVV10, 0.35 (39%) in optB88-vdW and 0.16 (18%) in RPBE. On average rev-vdW-DF2 put the 7 from the gas 0.56 eV (77%) too low, the 5 splittings on the surface 0.29 eV (31%) too low and the 3 recombinations 0.28 eV (22%) too high. In rev-vdW-DF2, 29 differences between them of over 0.2 eV (0.87 on average) were 58% off, and 86% had the right sign. So rev-vdW-DF2 missed our pass mark (0.2 eV and 25%, with differences under 50% off and 85% right in sign). RPBE met it. Trends between faces are barely tested. No measured case had a halogen, a precursor or a large ligand, or was on Mo or a silicide.", "A random 162 steps were searched again on PET-MAD alone, about three times as hard and from another seed. In rev-vdW-DF2 its top was over 0.1 eV lower (about 14% of a typical barrier) in 24, and that much higher in 11. Only 10 of the lower ones were converged saddles that lead to the products, and those were at most 0.5 eV lower.", "As a test of the program alone, VASP made r²SCAN+rVV10 single points on the same structures for 1099 steps of smaller fragments without spin. Its barriers differed from our DFT code's by a mean 0.004 eV (0.6% of their mean size), and by at most 0.03."], "outcome": "The top is a saddle that was converged on DFT's forces, with a negative curvature along its mode. DFT relaxations from its two sides gave the structures before and after it. Those could stop at 0.05 eV/Å, so either may be a shelf and no true minimum.", "top_above_the_reactants_eV": {"rev-vdW-DF2": 1.06, "r²SCAN+rVV10": 1.19, "optB88-vdW": 1.14, "RPBE": 1.19, "range": "0.13 eV, 11% of their mean size (0.13 eV without RPBE)"}, "reaction_energy_eV": {"rev-vdW-DF2": 0.34, "r²SCAN+rVV10": 0.46, "optB88-vdW": 0.41, "RPBE": 0.53, "range": "0.19 eV, 44% of their mean size (0.12 eV without RPBE)", "signs": "agree"}, "rates": {"about": "By transition-state theory, at kT/h over the highest in free energy of the top and the two sides, with no tunnelling, diffusion or count of equivalent paths. Where two fragments meet, a constant is per site, and is to be multiplied by both coverages. The adsorbate's atoms vibrate harmonically on a rigid slab, with imaginary modes and those under 50 cm⁻¹ raised to that, which understates the entropy of what is loosely bound.", "°C": [200, 300, 400], "forward": {"rev-vdW-DF2_zero_point_change_to_the_top_eV": -0.21, "rev-vdW-DF2_prefactor_over_the_top_at_300_°C_per_s": "2.4e+13", "log10_rate_constant_per_s": {"rev-vdW-DF2": [4.2, 5.9, 7.1], "r²SCAN+rVV10": [2.9, 4.8, 6.2], "optB88-vdW": [3.3, 5.2, 6.5], "RPBE": [2.8, 4.8, 6.1], "range": [1.4, 1.1, 1.0], "range_without_RPBE": [1.3, 1.1, 0.9]}}, "backward": {"rev-vdW-DF2_zero_point_change_to_the_top_eV": -0.03, "rev-vdW-DF2_prefactor_over_the_top_at_300_°C_per_s": "2.8e+13", "log10_rate_constant_per_s": {"rev-vdW-DF2": [6.1, 7.4, 8.4], "r²SCAN+rVV10": [6.0, 7.3, 8.3], "optB88-vdW": [5.9, 7.3, 8.2], "RPBE": [6.7, 7.9, 8.8], "range": [0.8, 0.6, 0.6], "range_without_RPBE": [0.2, 0.1, 0.2]}}}, "in_rev-vdW-DF2": {"apart": {"CH3N(C)CH2CH(CH3)O*": "C to 3 Ni; O to 3 Ni", "CH3N(C)CH2C(CH3)O*": "C to 3 Ni; C to 1 Ni; O to 2 Ni", "H*": "H to 3 Ni"}, "along_the_path": {"before": {"eV_against_the_top_on_the_structures_mesh": -0.95, "parting_C10–H11_Å": 1.11, "bonded": "C to 3 Ni; O to 3 Ni"}, "top": {"eV_against_the_top_on_the_structures_mesh": 0.0, "parting_C10–H11_Å": 1.59, "bonded": "C to 3 Ni; C to 1 Ni; H to 1 Ni; O to 2 Ni"}, "after": {"eV_against_the_top_on_the_structures_mesh": -0.63, "parting_C10–H11_Å": 2.55, "bonded": "C to 3 Ni; C to 1 Ni; H to 3 Ni; O to 2 Ni"}}, "at_the_top": {"bonds_to_the_slab_Å": {"C1–Ni(s)": [1.81, 1.87, 1.89], "C10–Ni(s)": [2.18], "H11–Ni(s)": [1.52], "O16–Ni(s)": [1.96, 2.04]}, "own_bonds_Å": {"C1–N2": 1.34, "N2–C3": 1.46, "N2–C7": 1.46, "C7–C10": 1.53, "C10–C12": 1.52, "C10–O16": 1.38}, "bader_charge_e": -0.71, "bader_charges_e": {"C1": 0.12, "N2": -1.1, "C3": 0.33, "C7": 0.34, "C10": 0.49, "C12": 0.02, "O16": -1.02}, "work_function_eV": {"clean": 5.33, "with_it": 3.75}, "d_band_centre_of_the_bonded_atoms_when_clean_eV": -1.46, "moment_of_the_cell_μB": {"clean": 41.45, "with_it": 39.46}, "largest_move_of_a_slab_atom_Å": 0.19, "wavenumbers_cm-1": "923i 57 96 112 122 144 192 215 235 243 280 312 381 405 463 481 498 558 660 819 884 930 940 1023 1062 1087 1104 1152 1163 1220 1281 1344 1376 1399 1405 1412 1421 1430 1488 1833 2883 2890 2909 2915 2949 2978 3009 3036", "structure_Å": "C1 0.00 0.00 1.24; N2 -0.14 -0.22 2.55; C3 1.01 -0.17 3.44; H4 1.42 -1.18 3.61; H5 1.79 0.45 2.98; H6 0.71 0.27 4.41; C7 -1.35 -0.84 3.10; H8 -1.61 -0.29 4.02; H9 -1.14 -1.89 3.37; C10 -2.58 -0.79 2.18; H11 -2.15 -2.09 1.39; C12 -3.81 -1.28 2.93; H13 -3.99 -0.62 3.81; H14 -4.70 -1.24 2.29; H15 -3.68 -2.32 3.27; O16 -2.74 0.47 1.64; Ni(s) -0.10 -1.39 0.00; Ni(s) -1.35 0.81 0.18; Ni(s) 1.15 0.79 0.08; Ni(s) -2.61 -1.43 0.10; Ni(s) -3.87 0.79 0.08"}}, "run_times": ["a search for a fragment's poses with the learned potential PET-MAD (80 atoms): 576 s on 16 vCPUs (Intel Xeon).", "a search for a step's saddles with the learned potential PET-MAD (80 atoms): 1,499 s on 16 vCPUs (AMD EPYC).", "rev-vdW-DF2 search for a saddle and its ends in our DFT code, with the learned potential PET-MAD choosing the steps (80 atoms): 1,778 s on 16 vCPUs (AMD EPYC).", "rev-vdW-DF2 relaxation of a slab in our DFT code (64 atoms): 78 s on 16 vCPUs (AMD EPYC).", "rev-vdW-DF2 single point on a slab in our DFT code, with a search for lower electronic states, 3 runs (64 to 80 atoms): 145 to 168 s each on 16 vCPUs (AMD EPYC, Intel Xeon).", "r²SCAN+rVV10 single point on a slab in our DFT code, with a search for lower electronic states, 2 runs (64 to 80 atoms): 550 to 1,415 s each on 16 vCPUs (Intel Xeon).", "optB88-vdW single point on a slab in our DFT code, with a search for lower electronic states, 2 runs (64 to 80 atoms): 144 to 158 s each on 16 vCPUs (AMD EPYC).", "RPBE single point on a slab in our DFT code, with a search for lower electronic states, 2 runs (64 to 80 atoms): 257 to 316 s each on 16 vCPUs (Intel Xeon).", "searches for saddles and their ends with a learned potential, and not DFT (80 atoms): 14 s on one shared H100.", "rev-vdW-DF2 force constants of an adsorbate by finite differences in our DFT code, 3 runs (80 atoms): 795 to 2,375 s each on 16 vCPUs (AMD EPYC, Intel Xeon)."]}